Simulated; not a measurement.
{"formula": "KMn2O(HPO4)(PO4)", "space_group": "P2_1/m", "property": "band gap", "method": {"name": "HSE06, without phonons or spin–orbit coupling", "program": "dft", "known_error": "In our tests on 44 magnetic insulators of 3d metals, HSE06 missed the measured gap, mostly an edge of absorption, by 0.7 eV on average, and was usually too wide."}, "notes": ["The least direct gap is taken within one spin.", "Coordinates of k are in the reciprocal axes of the conventional cell.", "The remaining notes are on the crystal's structure and ground state.", "r²SCAN+U can choose the wrong magnetic order, or give one to a crystal that really has none."], "structure": {"cell": {"a": 6.253, "b": 6.911, "c": 8.85, "beta": 107.56}, "sites": [["K", "2e", 0.4472, 0.25, 0.8287], ["Mn", "2a", 0, 0, 0], ["Mn", "2e", 0.9627, 0.25, 0.2871], ["H", "2e", 0.5799, 0.25, 0.4941], ["P", "2e", 0.3895, 0.25, 0.1904], ["P", "2e", 0.9324, 0.25, 0.6543], ["O", "2e", 0.0196, 0.25, 0.5114], ["O", "2e", 0.2877, 0.25, 0.3285], ["O", "2e", 0.6433, 0.25, 0.2629], ["O", "2e", 0.6672, 0.25, 0.6059], ["O", "2e", 0.9179, 0.25, 0.0624], ["O", "4f", 0.0165, 0.0709, 0.7566], ["O", "4f", 0.3153, 0.0685, 0.0852]], "relaxed_in": "r²SCAN+U (U = 1.7 eV on Mn)", "starting_structure": "a measured one from the Crystallography Open Database"}, "values": {"band_gap_eV": 2.36, "gap_type": "indirect", "valence_top_at": "zone-boundary point k = (0.5, 0.5, −0.5)", "conduction_bottom_at": "Γ", "least_direct_gap_eV": 2.44, "least_direct_gap_at": "Γ", "sizes_of_the_largest_moments_within_atomic_spheres_μB": {"Mn": 3.38}}, "ground_state": {"method": "r²SCAN+U", "program": "dft", "energy_above_hull_meV_per_atom": 0, "band_gap_eV": 0.84, "magnetic_order": "ferromagnetic"}, "notes_on_the_results": {"notes": ["Both edges belong to the majority spin."]}, "run_times": {"this_property": ["HSE06 single point with band energies (30 atoms, 24 k-points, bands at 4 k-points, spin-polarised): 1.8 min on 16 vCPUs (AMD EPYC)."]}}